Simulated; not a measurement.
{"material": "amorphous Sc₂O₃", "defect": "Cl in place of O", "method": "These results are calculated by density functional theory, in the hybrid HSE06 unless a key names another functional. The film is modelled by 6 periodic cells, with no surface, which were chosen from 11 for a low energy and a wide gap. First the learned potential PET-MAD-S 1.6 quenched them from the melt at about 300 K/ps, with springs to keep hot anions from pairing. r²SCAN then aged each by keeping whichever of over 100 local disturbances lowered it, and r²SCAN+rVV10 relaxed it to zero stress. Plain r²SCAN then relaxed its atoms once more. Each site is a random O atom of a cell. The film only relaxes about the defect, and isn't melted or annealed with it, so an impurity that was there during growth may be bonded otherwise. Our plane-wave PAW DFT code relaxed each charge at fixed volume and spin, first in r²SCAN (500 eV) from distorted starts and from the neighbouring charges' structures, and then in HSE06 (450 eV) from the best of those, at Γ. Spin–orbit coupling and zero-point motion are left out. Charged cells have Kumagai and Oba's correction, and vertical levels that of Gake et al., both in our own code, with the film's dielectric constants from perturbation theory in r²SCAN, at Γ in one to three of its cells.", "known_error": "In our tests, mostly on vacancies, H and main-group guests in oxides and nitrides, a site's thermodynamic level in HSE06 moved by 0.05 eV in VASP at the same structures (root mean square), by 0.2 in a cell four times as large, and by 0.2 with 60% more starts, which moved a mean of six sites by 0.1. Most hardly moved, and a few by 1 eV or more. Those starts moved HSE06's vertical levels by 0.4 eV, and formation energies in both HSE06 and r²SCAN by 0.2, apart from two sites in Si₃N₄. Where we compared them, HSE06's gaps of such cells lay from about 1.5 eV under measured ones (SiO₂ and AlN) to about 1 over (Nb₂O₅), so whether a level near an edge is in a real film's gap isn't settled.", "check_against_measurements": "In HSE06, eleven vertical levels in amorphous oxides were 0.9 eV from measured absorption, photoemission and detrapping energies (root mean square), which misses our bar of 0.6, though an absorption also has the attraction that these leave out. The error in a change was 1.2 eV, against 2.1 for predicting none. HSE06's thermodynamic levels in two silicate glasses failed against redox potentials in melts: under 80% of pairs were in order, and changes were worse than predicting none. A melt compensates each charge and these cells don't, and the errors follow the defect's charge, by about 1 eV for each unit.", "definitions": "A level is the Fermi level at which two relaxed charges are equal in energy, whatever barrier lies between them. A vertical level keeps the atoms of its first charge, and has no attraction between electron and hole. Each method's edges are its own highest filled and lowest empty levels of the same cell with nothing added. They can be tail states, and they and the film's own traps can lie on the miscoordinated atoms that a fast quench leaves. U is the level at which a charge gains an electron less that at which it loses one. It is given only at sites where every carrier is on or beside the defect, so its mean needn't be the difference of the mean levels. A carrier counts as spread if under about half of it lies in a sphere of 15 atoms' volume. So small a cell can't hold a shallow, hydrogen-like state. A state with no unpaired electron is spin-restricted. Each method has its own state of each charge, which is the lowest that it found, except that one with a spread carrier has to be 0.7 eV lower to count, and one with a carrier trapped elsewhere 0.5 eV. Charges that weren't tried can be lower, as the film itself can trap further carriers. A bond is any contact within 0.45 Å of the covalent radii's sum that no third atom bridges at over 80°. Formation energies have the Fermi level at the method's own valence edge, and exchange atoms with Cl₂ molecules and O₂ molecules. They leave out what the glass itself gained, where undoing the defect shows a gain.", "charges_tried": ["+1", "0", "−1"], "sites": 6, "levels": [{"charges": "+1/0", "above_valence_edge_in_hse06_ev": {"mean": 4.8, "standard_deviation": 0.12, "sites": 6}, "below_conduction_edge_in_hse06_ev": {"mean": 0.68, "standard_deviation": 0.21, "sites": 6}, "above_valence_edge_by_site_in_hse06_ev": [4.84, 4.86, 4.91, 4.69, 4.89, 4.63], "above_valence_edge_where_all_carriers_are_on_or_beside_the_defect_in_hse06_ev": {"mean": 4.91, "sites": 1}, "above_valence_edge_in_r2scan_ev": {"mean": 3.88, "standard_deviation": 0.1, "sites": 6}, "notes_on_hse06": ["At 5 of the 6 sites a carrier lies mainly on the film's atoms beyond the defect's first neighbours at charge 0, in a trap that the film has anyway or that the defect made.", "At 1 of the 6 sites the spin changes on the atoms beside the Cl, and hardly on the Cl itself."]}, {"charges": "0/−1", "above_valence_edge_in_hse06_ev": {"mean": 4.98, "standard_deviation": 0.27, "sites": 6}, "below_conduction_edge_in_hse06_ev": {"mean": 0.51, "standard_deviation": 0.19, "sites": 6}, "above_valence_edge_by_site_in_hse06_ev": [5.05, 5.17, 4.45, 5.18, 4.97, 5.05], "above_valence_edge_in_r2scan_ev": {"mean": 4.13, "standard_deviation": 0.1, "sites": 6}, "notes_on_hse06": ["At 4 of the 6 sites a carrier lies mainly on the film's atoms beyond the defect's first neighbours at charge 0 and −1, in a trap that the film has anyway or that the defect made.", "At 1 of the 6 sites a carrier lies mainly on the film's atoms beyond the defect's first neighbours at charge 0, in a trap that the film has anyway or that the defect made.", "At 1 of the 6 sites a carrier lies mainly on the film's atoms beyond the defect's first neighbours at charge −1, in a trap that the film has anyway or that the defect made."]}, {"charges": "+1/−1", "above_valence_edge_in_hse06_ev": {"mean": 4.89, "standard_deviation": 0.12, "sites": 6}, "below_conduction_edge_in_hse06_ev": {"mean": 0.59, "standard_deviation": 0.11, "sites": 6}, "above_valence_edge_by_site_in_hse06_ev": [4.94, 5.02, 4.68, 4.94, 4.93, 4.84], "above_valence_edge_where_all_carriers_are_on_or_beside_the_defect_in_hse06_ev": {"mean": 4.94, "sites": 1}, "above_valence_edge_in_r2scan_ev": {"mean": 4.0, "standard_deviation": 0.09, "sites": 6}, "notes_on_hse06": ["At 5 of the 6 sites a carrier lies mainly on the film's atoms beyond the defect's first neighbours at charge −1, in a trap that the film has anyway or that the defect made."]}], "vertical_levels": [{"from_charge": "0", "to_charge": "+1", "above_valence_edge_in_hse06_ev": {"mean": 3.61, "sites": 1}, "below_conduction_edge_in_hse06_ev": {"mean": 1.7, "sites": 1}, "above_valence_edge_by_site_in_hse06_ev": [null, null, 3.61, null, null, null], "notes_on_hse06": ["At 5 of the 6 sites there is no value, as a carrier lay away from the defect, the orbital nearest the gap wasn't the defect's, the changed state wasn't found on it, or a calculation failed. The mean leaves such sites out."]}], "states_in_hse06": [{"charge": "+1", "sites_where_it_is_the_lowest_of_the_charges_tried_somewhere_in_the_gap": 6, "sites_by_unpaired_electrons": {"0": 6}, "bonds_of_the_added_Cl": {"Sc": {"mean_number": 4.3, "mean_length_angstrom": 2.65}}, "formation_energy_in_hse06_ev": {"mean": -0.29, "standard_deviation": 0.44, "sites": 6}, "formation_energy_in_r2scan_ev": {"mean": 0.47, "standard_deviation": 0.42, "sites": 6}}, {"charge": "0", "sites_by_where_its_carriers_lie": {"some trapped elsewhere in the film": 5, "on or beside the defect": 1}, "sites_where_it_is_the_lowest_of_the_charges_tried_somewhere_in_the_gap": 5, "sites_by_unpaired_electrons": {"1": 6}, "sites_by_element_with_most_spin": {"Sc": 6}, "the_guests_spin_and_bonds_are_of": "the 1 of these sites with no carrier elsewhere", "spin_on_the_added_Cl_where_the_state_has_unpaired_electrons": {"mean": 0.04, "sites": 1}, "bonds_of_the_added_Cl": {"Sc": {"mean_number": 6.0, "mean_length_angstrom": 2.67}}, "formation_energy_in_hse06_ev": {"mean": 4.51, "standard_deviation": 0.49, "sites": 6}, "formation_energy_in_r2scan_ev": {"mean": 4.35, "standard_deviation": 0.43, "sites": 6}}, {"charge": "−1", "sites_by_where_its_carriers_lie": {"some trapped elsewhere in the film": 5, "on or beside the defect": 1}, "sites_where_it_is_the_lowest_of_the_charges_tried_somewhere_in_the_gap": 6, "sites_by_unpaired_electrons": {"0": 3, "2": 3}, "sites_by_element_with_most_spin": {"Sc": 3}, "the_guests_spin_and_bonds_are_of": "the 1 of these sites with no carrier elsewhere", "bonds_of_the_added_Cl": {"Sc": {"mean_number": 4.0, "mean_length_angstrom": 2.62}}, "formation_energy_in_hse06_ev": {"mean": 9.49, "standard_deviation": 0.24, "sites": 6}, "formation_energy_in_r2scan_ev": {"mean": 8.47, "standard_deviation": 0.41, "sites": 6}}], "film": {"cells": 6, "atoms_in_a_cell": {"O": 63, "Sc": 42}, "atoms_of_all_its_cells_by_number_of_bonds_in_r2scan": {"O": {"3": 54, "4": 289, "5": 35}, "Sc": {"5": 50, "6": 171, "7": 31}}, "density_in_r2scan_rvv10_g_per_cm3": 3.82, "static_dielectric_constant_in_r2scan": 20.23, "electronic_dielectric_constant_in_r2scan": 4.37, "gap_in_hse06_ev": 5.48, "gap_in_r2scan_ev": 4.2, "cells_found_to_trap_one_hole_stably_with_nothing_added_in_hse06": "6 of 6", "level_of_that_hole_above_valence_edge_in_hse06_ev": {"mean": 0.9, "standard_deviation": 0.07, "sites": 6}, "cells_found_to_trap_one_electron_stably_with_nothing_added_in_hse06": "6 of 6", "level_of_that_electron_above_valence_edge_in_hse06_ev": {"mean": 4.99, "standard_deviation": 0.14, "sites": 6}}, "run_times": ["a batch of r²SCAN relaxations in our DFT code, 103 runs (105 atoms): 13 to 538 s each on 16 vCPUs (AMD EPYC, Intel Xeon).", "a batch of HSE06 relaxations in our DFT code, 39 runs (2 to 105 atoms): 10 to 980 s each on 16 vCPUs (AMD EPYC, Intel Xeon).", "a batch of HSE06 single points in our DFT code, 2 runs (105 atoms): 29 to 63 s each on 16 vCPUs (AMD EPYC)."]}